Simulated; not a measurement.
{"formula": "NiMnSe2", "space_group": "P-3m1", "property": "relaxed structure and formation energy", "method": {"name": "r²SCAN", "program": "dft", "known_error": "On compounds other than oxides and halides in our tests, it missed measured formation enthalpies by 0.06 eV per atom and volumes by 1.6% on average. Its competing phases and elements may have used any of our builds. Put on one zero, their energies agreed within 0.13 meV per atom in nine of ten, but about one magnetic run in fifty ended in another state."}, "notes": ["A learned potential took the relaxation's first steps, and DFT finished it. No distortion of lower symmetry was looked for, except any that an order of spins or orbitals brings, so the crystal may be unstable against one.", "The hull is built from a list of measured and predicted phases of these elements, in the same method. Most of those were relaxed by a learned potential and then loosely by DFT, which in a few left the potential's cell as it was.", "In our tests the cohesive energies of 22 transition metals missed by 0.4 eV per atom on average, and a compound carries its elements' errors in proportion.", "Our list of phases has no other structure of this formula, so none was compared.", "The relaxed crystal is itself among the listed phases, one from the Materials Project.", "r²SCAN's large moments can open a gap in a chalcogenide or pnictide of Fe, Co or Ni that is really a metal, as FeSe is, though a real gap may also be over twice as wide.", "r²SCAN can choose the wrong magnetic order, or give one to a crystal that really has none."], "values": {"formation_energy_eV_per_atom": -0.632, "energy_above_hull_meV_per_atom": 12, "cohesive_energy_eV_per_atom": 3.87, "band_gap_eV": 0.21, "gap_is_direct": false, "least_direct_gap_eV": 0.56, "density_g_per_cm3": 6.33, "volume_Å3_per_atom": 17.82, "magnetic_order": "ferrimagnetic", "kind_of_order_is_decided_in_this_method": true, "net_moment_μB_per_formula_unit": 3.0, "dimensions_of_bonding": 3, "is_polar": false, "nearest_neighbours_Å": {"Ni–Se": 2.56, "Mn–Se": 2.67}, "neighbours": {"Ni": "6 Se at 2.56 Å and 2 Mn at 2.96 Å [NiSe₆ octahedron, angles 86 to 94°]", "Mn": "6 Se at 2.67 Å and 2 Ni at 2.96 Å [MnSe₆ octahedron]", "Se": "3 Ni at 2.56 Å and 3 Mn at 2.67 Å"}, "shortest_distances_of_other_pairs_Å": {"Ni–Ni": 3.73, "Mn–Mn": 3.73}, "lowest_mixture_of_other_formulas": [{"formula": "MnSe", "space_group": "F-43m", "share_of_atoms": 0.5, "formation_energy_eV_per_atom": -0.94, "structure_is_from": "the Materials Project"}, {"formula": "NiSe", "space_group": "P6_3/mmc", "share_of_atoms": 0.5, "formation_energy_eV_per_atom": -0.348, "structure_is_from": "the Materials Project"}], "energy_above_that_mixture_meV_per_atom": 12}, "structure": {"cell": {"a": 3.727, "c": 5.924}, "sites": [["Ni", "1a", 0, 0, 0], ["Mn", "1b", 0, 0, 0.5], ["Se", "2d", "1/3", "2/3", 0.2335]], "relaxed_in": "r²SCAN", "before_relaxation": {"source": "a calculated one from the Alexandria database", "space_group": "P-3m1", "cell": {"a": 3.727, "c": 5.655}, "sites": [["Ni", "1a", 0, 0, 0], ["Mn", "1b", 0, 0, 0.5], ["Se", "2d", "1/3", "2/3", 0.2343]]}}, "notes_on_the_results": {"notes": ["Through its 6 Se, Ni shares faces with 2 Mn, edges with 6 Ni, and corners with 12 Mn. Through its 6 Se, Mn shares faces with 2 Ni, edges with 6 Mn, and corners with 12 Ni.", "The formation energy is relative to ferromagnetic fcc Ni, antiferromagnetic δ-Mn (lower in r²SCAN than its usual form) and trigonal Se.", "The MnSe in the mixture lies 40 meV per atom below its usual form, which is in space group Fm-3m (COD 1541251).", "The band gap is indirect, from A to a point near k = (0, 0.26, 0.36). Both edges of the gap belong to the majority spin. The least direct gap within one spin lies at a point near k = (0, 0.26, 0.23). Here k is in the reciprocal axes of the conventional cell."]}, "run_times": {"relaxation_and_ground_state": ["The learned potential PET-OMat, first guess at the structure, which DFT may not use (4 atoms): 10 s on 4 vCPUs (AMD EPYC).", "r²SCAN single point, 2 runs (4 atoms, spin-polarised): 37 s (240 k-points, light settings) and 45 s (144 k-points) on 4 vCPUs (AMD EPYC).", "r²SCAN relaxation (4 atoms, 320 k-points, spin-polarised, 6 steps): 15 s on 4 vCPUs (AMD EPYC).", "r²SCAN relaxation, 2 runs (spin-polarised, 5 steps): 10 s (8 atoms, 144 k-points) and 15 s (16 atoms, 70 k-points) on 16 vCPUs (AMD EPYC).", "r²SCAN single point, 12 runs (spin-polarised): from 6 s (4 atoms, 240 k-points, light settings) to 32 s (8 atoms, 400 k-points) on 4 vCPUs (AMD EPYC), summing to 2.7 min.", "r²SCAN single point, 6 runs (16 atoms, spin-polarised): from 9 s (60 k-points, light settings) to 21 s (140 k-points) on 16 vCPUs (AMD EPYC), summing to 75 s.", "r²SCAN single point with band energies, 5 runs (4 atoms, 700 k-points, spin-polarised): from 12 s (bands at 24 k-points) to 21 s (bands at 210 k-points) on 4 vCPUs (AMD EPYC), summing to 71 s.", "Together these used 49 vCPU-minutes."]}}